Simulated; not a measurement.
{"formula": "KNpS2", "space_group": "R-3m", "property": "magnetic ordering temperature, exchange couplings and magnons", "method": {"name": "r²SCAN+rVV10 fit to collinear orders' energies, with a classical Monte Carlo", "program": "The DFT code and UppASD 6.0.2", "known_error": "Our tests had too few crystals with such spins to give its error."}, "notes": ["These values belong to the calculated collinear order, which may well not be the real one, and another order would have others.", "The couplings are from the energies of collinear orders, with the relaxed crystal held. 14 runs were made, in cells of up to 16 atoms. The k-meshes have 48 to 100 points.", "The Curie–Weiss temperature is much rougher than an ordering temperature, and can have the wrong sign where couplings compete.", "With the same couplings, quantum spins S would have mean-field and Curie–Weiss temperatures (S + 1)/S times as large as these classical ones.", "The remaining notes are on the crystal's structure and ground state.", "A partly filled 5f shell has several states in r²SCAN, and a calculation can end in one that is up to 0.1 eV per atom above the lowest, with another gap and another ranking of the magnetic orders.", "The ground state's moments on neptunium are the spins alone, without the orbital moments that spin–orbit coupling brings. The real moments on neptunium, and their order, may be quite different, or they may vanish.", "r²SCAN puts the filled 5f levels of neptunium too high and the empty ones too low, so the real gap may be much wider than r²SCAN's.", "The ground state's two gaps alone don't show whether spin–orbit coupling has inverted the bands.", "With spin–orbit coupling a gap in r²SCAN+rVV10 is usually too narrow, unless the bands are inverted, so it needn't be nearer the real one than the gap without.", "r²SCAN+rVV10 can choose the wrong magnetic order, or give one to a crystal that really has none."], "caution": "Some of these results are doubtful; see the notes after them.", "structure": {"cell": {"a": 4.143, "c": 21.844}, "sites": [["K", "3a", 0, 0, 0], ["Np", "3b", 0, 0, 0.5], ["S", "6c", 0, 0, 0.2363]], "relaxed_in": "r²SCAN+rVV10", "starting_structure": "a calculated one from the Alexandria database"}, "values": {"curie_temperature_K": null}, "ground_state": {"method": "r²SCAN+rVV10", "program": "dft", "energy_above_hull_meV_per_atom": 0, "magnetic_order": "ferromagnetic", "kind_of_order_is_decided_in_this_method": false}, "notes_on_the_results": {"notes": ["Because of the f moments of Np, none of the figures below is given as a value.", "They are fitted to E = −Σ J e·e over pairs of unit vectors, so a positive J favours parallel spins. There are 4 couplings, out to 8.3 Å, which take in those of longer bonds. The fit misses the energies by 0.35 meV per spin, where those energies span 210 meV per spin. The spins are Np 4.0 μB, by the orders' net moments. Spin–orbit coupling is left out, and the functional describes the f moments of Np badly, so what follows may be far from the truth. One of the orders lies 200 meV per spin below the calculated order.", "The chief couplings in meV, each with the first atom's number of such neighbours: Np–Np +53.7 (6 at 4.14 Å), −50.8 (6 at 7.18 Å), +0.16 (6 at 7.66 Å), −25.1 (6 at 8.29 Å).", "All of one atom's couplings add up to: Np −132 meV.", "Cooled in UppASD, the model ends in a spiral or canted state, 200 meV per spin below this order. In that state the Np–Np pairs at 4.14 Å that are parallel in this order have a mean cosine of +0.34, and the Np–Np pairs at 7.18 Å that are parallel in this order have a mean cosine of −0.31.", "In a classical Monte Carlo (UppASD) the cooled state orders at 287 K, against 1000 K in mean field. That state isn't the collinear order that was calculated. In two directions or three the order has next to no stiffness against a slow twist, since its couplings are weak there, or cancel. The Monte Carlo's figure then rests on what little holds the order together, and on the shape of the sample that was simulated, so it isn't given as a value. Whether and where the real crystal orders would also depend on quantum fluctuations and on the anisotropy, which is left out. The Curie–Weiss temperature is −512 K for these classical spins.", "The remaining notes are on the crystal's structure and ground state.", "The magnetic order is undecided, since the lowest states are too close to rank with confidence."]}, "run_times": {"this_property": ["r²SCAN+rVV10 single point, 6 runs (8 atoms, spin-polarised): from 31 s (100 k-points) to 78 s (96 k-points) on 4 vCPUs (AMD EPYC), summing to 5.2 min.", "r²SCAN+rVV10 single point, 8 runs (16 atoms, 48 k-points, spin-polarised): 51 s to 3.2 min each on 16 vCPUs, summing to 14 min.", "UppASD, classical Heisenberg Monte Carlo temperature scan with the model's ground state (1 spin and 12 couplings per cell, supercells of some thousands of spins): 45 s on 16 vCPUs (Intel Xeon).", "Together these used 4.4 vCPU-hours."]}}